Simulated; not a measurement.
{"formula": "Sc3TiRu4", "space_group": "P4/mmm", "property": "optical response and colour of a metal", "method": {"name": "r²SCAN", "program": "dft", "known_error": "In our tests on 21 metals, its reflectance near 633 nm missed the measured one by 4 percentage points in the median, but by 19 to 28 in copper, TiN and AuAl₂, and in an earlier test by 38 in VN."}, "notes": ["The spectrum is that of independent particles, without local fields or spin–orbit coupling. The free electrons' damping isn't calculated, but taken as 0.1 eV. The transitions between bands are smeared by 0.1 eV, and their lifetimes, which would smooth peaks and dips, are left out.", "A reflectance is a flat surface's at normal incidence, and the colour is that of its mirror reflection in daylight. They and ε are means over polarisations. The film is free-standing and has that mean ε, and the sunlight is AM1.5G. The sphere is far smaller than the wavelength, and a value for a range is a mean over photon energy.", "The lowest plasmon is taken as the first energy at which ε₁ rises through zero with an ε₂ under 2, or under 5 if that zero is sharp. The strongest peak of energy loss can lie far higher. Over 8 eV ε₁ often grazes zero, so the plasmon can be many eV wide, and another zero could have counted. Its energy hasn't been tested against measurement."], "values": {"unscreened_plasma_energy_of_free_electrons_eV": 6.35, "least_unscreened_plasma_energy_over_polarisations_eV": 5.89, "polarisation_of_plasmon_and_onset": "across c", "lowest_plasmon_eV": 11.16, "interband_onset_eV": null, "reflectance_percent": {"450 nm": 48, "550 nm": 48, "633 nm": 47, "650 nm": 46}, "permittivity_at_633_nm": {"ε1": 7.2, "ε2": 17}, "interband_ε2": {"0.5 eV": 39, "0.75 eV": 17, "1 eV": 5.5, "1.25 eV": 3.5, "1.5 eV": 6.9, "2 eV": 17, "3 eV": 20, "5 eV": 13}, "colour_CIELAB": {"L*": 74, "a*": 0, "b*": -1, "C*": 1}, "sunlight_absorbed_by_an_opaque_piece_percent": 42, "daylight_through_a_10_nm_film_percent": 24, "width_of_hyperbolic_range_eV": 0.0, "absorption_of_a_small_sphere_in_water_um2_per_um3": {"400 to 700 nm": 11, "700 to 1350 nm": 8.6}, "mean_interband_ε2_from_800_to_2500_nm": 12}, "structure": {"cell": {"a": 3.15, "c": 12.717}, "sites": [["Sc", "1a", 0, 0, 0], ["Sc", "2g", 0, 0, 0.2525], ["Ti", "1b", 0, 0, 0.5], ["Ru", "2h", 0.5, 0.5, 0.1273], ["Ru", "2h", 0.5, 0.5, 0.3847]], "relaxed_in": "r²SCAN", "starting_structure": "a guess, made by putting other elements into another crystal's structure, and relaxing or resizing it with learned potentials"}, "ground_state": {"method": "r²SCAN", "program": "dft", "energy_above_hull_meV_per_atom": 4, "magnetic_order": "none"}, "notes_on_the_results": {"notes": ["The free electrons' plasma energy is 6.35 eV (6.6 across c and 5.9 along c). The plasmon is given for light polarised across c, where the crystal conducts best. That polarisation's ε₁ first rises through zero at 1.43 eV, but with an ε₂ of 5.8 that is too damped to count as a plasmon. The lowest zero that is sharp, or has little loss, is the plasmon at 11.16 eV.", "Up to 8 eV, the mean ε₂ of the transitions between bands has a local peak of 21 at 3.8 eV. For light polarised across c, the ε₂ of the transitions between bands is already over 1 at 0.3 eV, the lowest energy that is looked at, so no onset is given. A clear window, in which it stays under 1 just above the plasmon, is looked for only where the plasmon lies under 5 eV.", "Between 0.5 and 5 eV, a small sphere of it in water absorbs with its most prominent peak at 1.37 eV, where its cross-section for each volume is 26 μm² per μm³ and ε is −3.9 + 5.2i for the polarisation that absorbs most. By 5 eV that cross-section has risen further, to 38. The sphere's plasmon needs ε₁ near −3.5 and a small ε₂.", "From 3.86 eV to 4.31 eV, ε₁ is negative for one polarisation and positive for another. But to count as hyperbolic it has to be larger in size than ε₂ in both, and no such range is 0.05 eV wide. Within that stretch it comes nearest at 4.16 eV, where ε is −2.7 + 20i across c and 2.8 + 21i along c."]}, "run_times": {"this_property": ["r²SCAN single point with independent-particle optics (8 atoms, 484 k-points, 242-point k-mesh for the optics, 135 bands, k·p interpolation between the k-points): 85 s on 4 vCPUs (AMD EPYC)."]}}